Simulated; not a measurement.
{"formula": "K5H4Br", "space_group": "R-3m", "property": "Bader charges", "method": {"name": "r²SCAN+rVV10, with Bader's analysis of the density", "program": "our DFT code", "known_error": "In our tests on over 100 crystals, our DFT code's and VASP's mean charges of an element differed by 0.01 e in the median, and by about 0.3 e at most, in perchlorates, where our DFT code's match a calculation with all the electrons."}, "notes": ["A Bader charge is not an oxidation state: in a salt it's usually smaller, and in an alloy it also counts how the atoms share the space.", "Our own script averages the atoms' charges, and gives any maximum of the density on a bond between two like atoms of a non-metal or metalloid to those atoms.", "The remaining notes are on the crystal's structure and ground state.", "The gap in r²SCAN+rVV10 is typically 20 to 30% too narrow, by our tests."], "values": {"mean_charges_e": {"K": 0.79, "H": -0.78, "Br": -0.82}, "mean_basin_volumes_Å3": {"K": 23.8, "H": 22.1, "Br": 41.5}}, "structure": {"cell": {"a": 4.125, "c": 50.647}, "sites": [["K", "3a", 0, 0, 0], ["K", "6c", 0, 0, 0.2083], ["K", "6c", 0, 0, 0.3957], ["H", "6c", 0, 0, 0.0937], ["H", "6c", 0, 0, 0.3021], ["Br", "3b", 0, 0, 0.5]], "relaxed_in": "r²SCAN+rVV10", "starting_structure": "a calculated one from the Alexandria database"}, "ground_state": {"method": "r²SCAN+rVV10", "program": "our DFT code", "energy_above_hull_meV_per_atom": 19, "magnetic_order": "none"}, "run_times": {"this_property": ["Our DFT code, r²SCAN+rVV10 single point with Bader charges (10 atoms, 196 k-points): 17 s on 4 vCPUs (Intel Xeon)."]}}